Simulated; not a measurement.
{"property": "binding of a point defect to a dislocation", "host": "GaP", "host_structure": "zinc-blende", "dislocation": "30° Shockley partial", "burgers_vector": "1/6⟨112⟩, 2.23 Å long", "line": "⟨110⟩", "glide_plane": "{111}", "core": "Ga core", "form": "glide set, with its core atoms paired along the line", "defect": "Zn in place of Ga", "series": ["Substitutes for Ga, and its vacancy, at the 30° Shockley partial (Ga core) in GaP, by defect", "Zn in place of Ga at the dislocations of GaP, by dislocation"], "definition": "The defect's energy in the perfect crystal less that at its best place found at the core, each over the same cell without it, so that a positive value means attraction. The defect is defined by the atoms added and removed, and may take any shape. The main value has the Fermi level at the middle of each method's own gap, and on each side the charge that HSE06 makes stable there, among those found. The cores' own bands keep their filling.", "cell": "A periodic cell of 576 atoms, 15.4 Å long along the line, has two straight dislocations of opposite sign, joined by a ribbon of intrinsic stacking fault. Each lies 19 Å from the nearest other, and the cell was strained to cancel its mean stress, except along the line. The two cores are chemically unlike, and can carry opposite charges, which shifts each one's electrostatic potential. One dislocation takes the defect.", "method": "Plane-wave PAW DFT in our DFT code, at 0 K, with no vibrations or spin–orbit coupling. Every run has a cutoff of 330 eV (the middle of its fade, and below the program's default for many elements) and Gaussian smearing of 0.01 eV. r²SCAN relaxed the structures, at its own lattice. The values in HSE06 and a dielectric-dependent r²SCAN hybrid (10.7% exact exchange, which is 1/ε∞ in r²SCAN) are single points on those. Each supercell's energy follows our DFT code's search for lower electronic states, magnetic ones included. The reference is a perfect supercell of 576 atoms with the same length along the line. Forces are under 0.02 eV/Å, at the k-point (¼, ¼, ¼). Charged cells have Kumagai and Oba's correction, with r²SCAN's static permittivity (a mean of 11.4), and the two cells are aligned by the potential at the atoms farthest from the cores. A charge counts only where our own test finds its carriers bound to the defect, and not spread through the cell or along a core. A carrier that only a hybrid's own relaxation would trap is missed.", "search": "At the core the learned potential PET-MAD made 62 relaxations, from unlike sites and from random leaps. At each charge of the main search another learned potential relaxed 41 starts. DFT relaxed 25 structures: the lowest of those and some sites picked for their strain or bonding, and at other charges its own lowest and some with a bond opened, and some for their likeness to the crystal's best. The perfect crystal was searched likewise, with 3 in DFT.", "known_errors": "This kind of calculation missed its small check against measurements. In Si, r²SCAN binds neutral O 44% and neutral B 90% more strongly than measured, and neutral Au 53% more weakly, though measurements average over sites. A weaker check of sites, mostly against images of nitride alloys, passed with 9 of 10: in eight cases in GaN, AlN and diamond (four from one experiment) r²SCAN puts the solute on the observed side of the core, as its size alone would, and in GaN it picks the dislocation that gathers more Al, but not the one that gathers more Mg. Binding energies in other hosts, and the charge levels, are unchecked. In 15 repeats, a cell with 1.8 times the atoms changed r²SCAN's binding by 0.025 eV (3%) on average, and by up to 0.08 eV (20%) for a charged dopant in GaAs. In 5, a longer line changed it by 0.016 eV (1%) on average. In 29 random cases, two searches from different seeds, one twice as wide and neither with exchanges of atoms, gave main values within 0.05 eV in 25. For a vacancy and an interstitial in SiC they differed by 0.6 and 0.7 eV (19 and 66%). In 6 cases the energy at some charge differed by over 0.1 eV, so the other charges and the levels are less sure. On 67 bindings in 14 semiconductors, r²SCAN in VASP differed by 0.024 eV (2%) on average, and at most by 0.18 eV (43%), for Cu in InP. That leaves out five in which VASP ended in another spin state, and those in which it gave no value. In 58 tests of r²SCAN, PBEsol and RPBE on small cells, these settings gave forces within 0.5% of those at 600 eV with the default cores.", "doubts": ["A charged defect's binding here includes the electrostatic potential of a charged line, which depends on the distance to the other core, and in a real crystal on its screening.", "Some of these results are doubtful; see the notes after them."], "charge": {"at_the_core": 1, "in_the_perfect_crystal": -1}, "binding_energy_eV": {"r²SCAN": -0.06, "HSE06": 0.19, "dielectric-dependent r²SCAN hybrid": 0.06}, "agreement": "They disagree on the sign. They span 0.25 eV, or 242% of their mean size.", "by_charge": {"+3": {"r²SCAN at the core": "3 P at 2.28 Å, 0.0 μB, but not stable while the clean core is neutral, so the core itself may hold these carriers", "r²SCAN in the perfect crystal": "not calculated"}, "+2": {"r²SCAN at the core": "3 P at 2.27–2.28 Å, 1.0 μB, but not stable while the clean core is neutral, so the core itself may hold these carriers", "r²SCAN in the perfect crystal": "not calculated"}, "+1": {"r²SCAN at the core": "3 P at 2.27–2.28 Å, 0.0 μB", "r²SCAN in the perfect crystal": "leaves holes in a band"}, "0": {"r²SCAN at the core": "3 P at 2.28–2.31 Å, 1.0 μB", "r²SCAN in the perfect crystal": "leaves holes in a band"}, "−1": {"r²SCAN at the core": "4 P at 2.36–2.43 Å, 0.0 μB", "r²SCAN in the perfect crystal": "4 P at 2.35 Å, 0.0 μB", "binding_eV": {"r²SCAN": -0.01, "HSE06": 0.0}}}, "charge_levels": {"about": "Transitions between the charges that count, in eV above the perfect crystal's valence edge, so with no shallow, hydrogen-like ones. HSE06 has only the charges that r²SCAN makes stable in or near its gap, at the core or in the crystal. The core's are given only within the window in which the clean core stays neutral, as judged by the clean array's bands and by opening a bond to trap two carriers.", "r²SCAN": {"crystal's_gap": 1.85, "in_the_perfect_crystal": "none found", "window": [0.42, 1.47], "at_the_core": {"+1/−1": 0.9}, "binding_eV_with_the_Fermi_level_at_the_window's_ends": [0.95, -0.01]}, "HSE06": {"crystal's_gap": 2.23, "in_the_perfect_crystal": "none found", "window": [0.71, 1.96], "at_the_core": {"+1/−1": 1.21}, "binding_eV_with_the_Fermi_level_at_the_window's_ends": [1.0, 0.0]}}, "by_place": {"about": "r²SCAN's binding at each unlike place that it relaxed, with the charge −1 there and in the perfect crystal. It leaves out 4 where the defect didn't hold that charge or the other dislocation changed, which may be lower.", "columns": ["x from the core's middle (Å)", "y", "the clean site's volume (% over the crystal's)", "nearest atoms", "binding (eV)"], "rows": [[-9.5, -8.9, 0.2, "4 P at 2.35–2.36 Å", -0.01, "between the dislocations"], [1.8, -2.6, 4.1, "4 P at 2.36–2.43 Å", -0.01], [1.8, -2.6, 5.1, "4 P at 2.38–2.42 Å", -0.02], [-1.7, -2.6, 2.6, "4 P at 2.33–2.45 Å", -0.05], [-3.0, 0.6, -0.1, "4 P at 2.35–2.36 Å", -0.17], [-1.0, 3.7, -1.6, "4 P at 2.31–2.35 Å", -0.25], [-1.0, 3.8, -4.7, "4 P at 2.31–2.35 Å", -0.35]]}, "structures_in_r²SCAN": {"about": "Of the main states. Atoms are given in Å from the guest, with z along the line, and at the core y normal to {111}. The crystal's nearest neighbours are 2.36 Å apart. A Löwdin charge depends on its basis, and suits only a comparison of the two places.", "clean_core": {"period_ang": 7.71, "in_7.71_ang_of_line": {"rings_of_3_4_5_or_7_atoms": {"5": 3}, "atoms_without_their_four_usual_neighbours": {"Ga bonded to 1 Ga and 3 P": 2}}, "shortest_and_longest_bonds_ang": {"Ga–P": [2.32, 2.46], "Ga–Ga": [2.48, 2.48]}, "least_and_greatest_bond_angle_deg": [88, 128]}, "at_the_core": {"ang_from_the_core's_middle": 0.8, "side": "the extra half-plane's (compressed)", "clean_site's_Voronoi_volume_percent_over_the_crystal's": 1.2, "clean_site's_neighbours": {"Ga": 1, "P": 3}, "electron's_potential_energy_at_the_clean_site_over_the_far_atoms'_eV": 0.71, "nearest_atoms": "3 P at 2.27–2.28 Å", "ang_off_its_site": 0.73, "host_atoms_that_moved_over_0.3_bonds": 0, "Lowdin_charge_e": 1.23, "moment_added_to_the_cell_muB": 0.0, "charge_correction_eV": 0.07, "atoms": ["Zn 0.00 0.00 0.00", "P -1.99 -1.02 0.41", "P 0.02 2.28 0.02", "P 1.97 -1.03 -0.50", "Ga 3.05 -0.21 1.50", "Ga -3.11 -0.21 -1.52", "Ga -1.10 3.02 -1.86", "Ga 2.21 3.01 -0.17", "Ga -1.10 3.01 1.95", "Ga -1.76 -3.35 0.68", "Ga 1.75 -3.37 -0.80", "Ga -3.16 -0.22 2.26", "Ga 0.02 0.01 -3.90", "Ga 3.14 -0.19 -2.35", "P 1.88 -0.98 3.43", "P -1.97 -1.01 -3.46"]}, "in_the_perfect_crystal": {"nearest_atoms": "4 P at 2.35 Å", "ang_off_its_site": 0.0, "host_atoms_that_moved_over_0.3_bonds": 0, "Lowdin_charge_e": 1.29, "moment_added_to_the_cell_muB": 0.0, "charge_correction_eV": 0.07, "atoms": ["Zn 0.00 0.00 0.00", "P 1.11 -0.78 1.92", "P 1.11 -0.78 -1.92", "P 0.00 2.35 0.00", "P -2.22 -0.78 0.00", "Ga 0.02 -0.01 3.83", "Ga 2.19 3.15 0.00", "Ga 1.12 -3.12 1.94", "Ga 0.02 -0.01 -3.84", "Ga -2.24 -3.12 0.00", "Ga 3.31 -0.02 1.94", "Ga -1.10 3.15 1.90", "Ga 1.12 -3.12 -1.94", "Ga -1.10 3.15 -1.90", "Ga -3.33 -0.01 1.90", "Ga 3.31 -0.01 -1.94", "Ga -3.33 -0.01 -1.90"]}}, "notes_on_the_results": {"doubts": ["r²SCAN's value is between the two unlike charges that HSE06 makes stable. Between its own stable charges it's -0.01 eV."]}, "run_times": ["r²SCAN relaxation of the host alone in the dipole's cell, with a search for lower electronic states, in our DFT code (576 atoms): 46 s on one H200.", "a search of a defect's sites and shapes, with the learned potential PET-MAD, 2 runs (576 atoms): 125 to 263 s each on 16 vCPUs (AMD EPYC, Intel Xeon).", "r²SCAN relaxation of the defect in the dipole's cell, with a search for lower electronic states, in our DFT code, 25 runs (576 atoms): 42 to 116 s each on one H100.", "relaxations with a learned potential, and not DFT, 8 runs (576 atoms): 4 to 13 s each on one shared H100.", "r²SCAN relaxation of the host after the guest has left, in the dipole's cell, with a search for lower electronic states, in our DFT code, 3 runs (576 atoms): 54 to 71 s each on one H100.", "HSE06 single point of the defect in the dipole's cell, with a search for lower electronic states, in our DFT code, 3 runs (576 atoms): 85 to 89 s each on one H100.", "HSE06 single point of the host alone in the dipole's cell, with a search for lower electronic states, in our DFT code (576 atoms): 86 s on one H100.", "r²SCAN relaxation of carriers that the clean core traps, in the dipole's cell, with a search for lower electronic states, in our DFT code, 2 runs (576 atoms): 43 to 76 s each on one H100.", "HSE06 single point of carriers that the clean core traps, in the dipole's cell, with a search for lower electronic states, in our DFT code (576 atoms): 87 s on one H100.", "dielectric-dependent r²SCAN hybrid single point of the defect in the dipole's cell, with a search for lower electronic states, in our DFT code (576 atoms): 118 s on one H100.", "dielectric-dependent r²SCAN hybrid single point of the host alone in the dipole's cell, with a search for lower electronic states, in our DFT code (576 atoms): 116 s on one H200.", "r²SCAN relaxation of the host alone in the perfect supercell, with a search for lower electronic states, in our DFT code (576 atoms): 35 s on one H200.", "r²SCAN relaxation of the defect in the perfect supercell, with a search for lower electronic states, in our DFT code (576 atoms): 40 s on one H100.", "r²SCAN relaxation of the defect in the perfect supercell, with a search for lower electronic states, in our DFT code, 2 runs (576 atoms): 55 to 92 s each on one H200.", "HSE06 single point of the defect in the perfect supercell, with a search for lower electronic states, in our DFT code (576 atoms): 83 s on one H200.", "HSE06 single point of the host alone in the perfect supercell, with a search for lower electronic states, in our DFT code (576 atoms): 79 s on one H200.", "dielectric-dependent r²SCAN hybrid single point of the defect in the perfect supercell, with a search for lower electronic states, in our DFT code (576 atoms): 113 s on one H200.", "dielectric-dependent r²SCAN hybrid single point of the host alone in the perfect supercell, with a search for lower electronic states, in our DFT code (576 atoms): 112 s on one H200."]}